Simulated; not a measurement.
{"formula": "SiOF2", "space_group": "Pnna", "property": "spin–orbit splittings at the band edges", "method": {"name": "r²SCAN with spin–orbit coupling", "program": "dft", "known_error": "In our tests on 11 semiconductors with no atom heavier than tellurium, r²SCAN's split-off energies were typically 5% under the measured ones (in Carrier and Wei, arXiv:cond-mat/0403409), while its gaps are usually too narrow, and its spin splittings have had only one test against measurement (Sakano et al., arXiv:1205.3005)."}, "notes": ["The bands, and so the gap, were made self-consistent with spin–orbit coupling, with no atom moved.", "The crystal has an inversion, which with time reversal keeps every level twofold, so no band's spins are split.", "The remaining notes are on the crystal's structure and ground state.", "The gap of a halide in r²SCAN+rVV10 is typically 25 to 35% too narrow, by our tests."], "values": {"r²SCAN_gap_without_the_coupling_eV": 7.27, "r²SCAN_gap_with_the_coupling_eV": 7.27, "valence_top_at": "Γ", "conduction_bottom_at": "Γ", "valence_spin_splitting_meV": 0, "valence_spin_splitting_coefficient_α_eV_Å": 0, "conduction_spin_splitting_meV": 0, "conduction_spin_splitting_coefficient_α_eV_Å": 0}, "structure": {"cell": {"a": 4.6, "b": 4.613, "c": 12.118}, "sites": [["Si", "4c", 0.25, 0, 0.1745], ["O", "4d", 0.1063, 0.25, 0.25], ["F", "8e", 0.0107, 0.6431, 0.3994]], "relaxed_in": "r²SCAN+rVV10", "starting_structure": "a calculated one from the Alexandria database"}, "ground_state": {"method": "r²SCAN+rVV10", "program": "dft", "energy_above_hull_meV_per_atom": 63, "magnetic_order": "none"}, "notes_on_the_results": {"notes": ["Without the coupling, neither edge is a threefold level that lies clear of the other bands, so no split-off energy is given.", "The remaining notes are on the crystal's structure and ground state.", "The crystal lies 63 meV per atom above another structure of this formula, one from our own calculations in space group P2_12_12_1."]}, "run_times": {"this_property": ["r²SCAN single point, 2 runs (16 atoms): 7 s (32 k-points) and 14 s (168 k-points) on 4 vCPUs (AMD EPYC).", "r²SCAN single point with band energies (16 atoms, 32 k-points, bands at 69 k-points): 9 s on 16 vCPUs (AMD EPYC).", "r²SCAN single point with band energies (16 atoms, 32 k-points, bands at 4 k-points): 9 s on 4 vCPUs (AMD EPYC).", "r²SCAN+SOC single point with band energies (16 atoms, 32 k-points, with a search for the band edges over many further k-points): 10 s on 16 vCPUs (AMD EPYC).", "Together these used 7.1 vCPU-minutes."]}}